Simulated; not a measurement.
{"formula": "Ge", "crystal": "Ge", "space_group": "Fd-3m", "property": "how much a point defect lowers the lattice thermal conductivity", "of": {"defect": "Ga on Ge's site", "site": "8a (0.125, 0.125, 0.125)", "charge": -1, "unpaired_electrons": 0, "guest's_distance_from_that_site_in_r²SCAN_Å": 0.0, "masses_amu": {"Ga": 69.7, "Ge": 72.6}, "1e20_per_cm3_as_percent_of_the_atoms": 0.23}, "series": ["Defects on Ge's site in Ge, at a charge of −1, as scatterers of heat", "Ga on Ge's site in Ge, at each charge, as a scatterer of heat", "Ga on Ge's site in different crystals, at a charge of −1, as a scatterer of heat"], "method": {"programs": "VASP 6.6.1 for the forces, phono3py 4.13 for three-phonon scattering and the Boltzmann equation, FourPhonon 1.3 for four-phonon scattering, and our own scripts for the sum over the three lowest branches, isotope scattering (by Tamura's formula), relaxations, force constants and T-matrix", "steps": ["The defect's spin and starting structure were taken from a separate search of ours in VASP, among several structures. By that search's energies in r²SCAN, set against HSE06's band edges, this is its stable charge for Fermi levels from 0.01 to 0.76 eV above the valence-band top, in a gap of 0.76 eV.", "It was relaxed in r²SCAN in supercells of 64 and 216 sites, and from r²SCAN's structure in HSE06 and in PBEsol in 64, each at that method's own lattice constants, in a uniform background charge. Since one k-point can distort a defect in the small supercell, r²SCAN relaxed it there with 4 symmetric ones, and the force that one alone then leaves was taken out of the other two methods' relaxations. Its distances and stretching constants are given for the large supercell in r²SCAN, and for the small one in the other two.", "In each of those, force constants were calculated for the guest and its first neighbours, and for any far-moved or spin-bearing atoms and their neighbours, by moves of ±0.02 Å, with symmetry used for equivalent atoms. In r²SCAN's small supercell that was done for the nearest 17 atoms, out to about the second neighbours, and every method takes the outer ones' part from there. HSE06 and PBEsol take the change from the small supercell to the large one from r²SCAN. Further out, to about 11 Å, the change in the force constants comes from the defect's strain and the pure crystal's third-order constants.", "Each phonon's rate of scattering is the T-matrix's, which holds to all orders for one defect in an endless crystal (after Mingo and others, 2010). It's averaged over the defect's orientations, multiplied by the concentration, and added to the phonon's other rates. A rate that is given for a frequency is a weighted mean over the phonons within about 12% of it, each scaled to it as the fourth power (or within about 20% and as the square, for the pure crystal's). So near a sharp resonance it can be far from the rate at that very frequency. Mass and bonds interfere, so their separate parts don't add up to the whole. A resonance here is a frequency at which one scattering channel's phase shift rises through an odd multiple of π/2, where that channel scatters as strongly as it can. It may be sharp or very broad, and is counted only if the shift goes on by at least 0.1π before it falls back. The shifts are found with the crystal's spectrum smoothed over about 0.2% of its highest frequency, so a resonance that needs a sharper feature of that spectrum, such as a flat band's edge, isn't counted. In 200 tests on coarser grids of frequencies and wavevectors, 96% gave the same result within 3%. In the others the lowest resonance moved by up to 60%, or was found on only one grid.", "The pure crystal was relaxed in each method, at 0 K and with no thermal expansion. HSE06's was relaxed in r²SCAN with the hybrid's change in the forces and stress added, as found in a supercell of 64 atoms.", "Its harmonic force constants come from moving each atom by ±0.02 Å, in r²SCAN in a supercell of 216 atoms. HSE06's and PBEsol's are those, plus the method's own difference from r²SCAN in 64 atoms. Each supercell has one k-point, away from Γ, and a cutoff of 420 eV. The host's Ge has its d shell in the PAW core.", "Its third- and fourth-order constants were fitted to the forces in small, randomly shaken supercells, in r²SCAN and in PBEsol. HSE06 has no fit of its own. It takes r²SCAN's, with the third order multiplied by 1.01, the ratio of the two methods' cubic forces in one shaken supercell.", "The conductivity is the lattice's alone, with three-phonon, four-phonon and natural isotope scattering, and is a mean over directions unless one is named. Relaxation times were summed over a mesh of 29,791 wavevectors, except in the three lowest branches, which our own script summed over 6,000 distinct ones that crowd towards Γ. There the three- and four-phonon rates are interpolated, with the three-phonon ones near Γ calculated on meshes two and four times as fine. For longer waves than were calculated, both are taken to fall as the square of the frequency. What the full solution of the Boltzmann equation adds to the relaxation times' result was taken from a mesh of 9,261 wavevectors, and the tunnelling between branches was added."], "known_error": "This method missed our pass mark against measurements at 300 K. For 11 impurities that give few free carriers, r²SCAN's added thermal resistivity is typically off by a factor of 1.6, either way, where the mark was 1.5. The worst three are off by 2.5 to 3, and the conductivity itself typically by 22%. Of 21 pairs of their samples that differ clearly, 15 are in the right order. A twelfth impurity gave no result. It's much worse for dopants that give free carriers. For five in Si, 3C-SiC and GaN, the measured added resistivity is typically four times r²SCAN's, and can be far more, probably because the carriers' own scattering is left out. So these values aren't those of a crystal with that many free carriers. The change in the force constants is cut off beyond the nearest atoms, in every method alike. Against r²SCAN's own forces for a frozen sound wave, on ten dopants, that put the bonds' part of the scattering off by about 10% in the middle of the acoustic band, and by a typical factor of 1.5 (2.7 at worst) at the lowest frequencies tested, either way. Against published calculations of 12 defects, r²SCAN's added resistivity is within 40% for nine. For three shallow dopants it's about two to four times smaller than theirs, which we haven't explained."}, "results": {"r²SCAN": {"mean_conductivity_at_300_K_without_free_carriers_W_per_m_K": {"pure": 57.9, "1e17 per cm³": 57.9, "1e18 per cm³": 57.9, "1e19 per cm³": 57.5, "1e20 per cm³": 54.5, "1e21 per cm³": 41.1}, "defects_per_cm3_that_lower_it_by": {"a tenth": 1.9e+20, "half": "over 1e21"}, "with_1e20_defects_per_cm3": {"fall_at_300_K_percent": 5.8, "added_thermal_resistivity_at_300_K_m_K_per_kW": 1.1, "conductivity_at_300_K_with_part_of_the_scattering_W_per_m_K": {"the change of mass alone": 57.9, "the change of the bonds alone": 54.3}, "other_conductivities_W_per_m_K": {"at 200 K": {"pure": 90.7, "with_defects": 83.4}, "at 400 K": {"pure": 42.4, "with_defects": 40.5}, "at 600 K": {"pure": 27.0, "with_defects": 26.2}, "with boundaries that limit free paths to 20 nm, at 300 K": {"pure": 8.64, "with_defects": 8.37}, "with boundaries that limit free paths to 100 nm, at 300 K": {"pure": 19.9, "with_defects": 18.7}, "with boundaries that limit free paths to 1000 nm, at 300 K": {"pure": 37.5, "with_defects": 34.9}}, "below_which_half_of_the_heat_is_carried_by_relaxation_times_at_300_K": {"frequency_THz": {"pure": 1.7}, "free_path_nm": {"pure": 270}}, "mean_scattering_rates_of_phonons_at_300_K_per_ns": {"0.5 THz": {"by_the_defects": 0.0029, "by_their_mass_alone": 1.7e-05, "by_their_bonds_alone": 0.0029, "in_the_pure_crystal": 0.72}, "1 THz": {"by_the_defects": 0.05, "by_their_mass_alone": 0.00032, "by_their_bonds_alone": 0.05, "in_the_pure_crystal": 3.2}, "1.5 THz": {"by_the_defects": 0.34, "by_their_mass_alone": 0.0022, "by_their_bonds_alone": 0.34, "in_the_pure_crystal": 8.7}, "2 THz": {"by_the_defects": 4.4, "by_their_mass_alone": 0.018, "by_their_bonds_alone": 4.9, "in_the_pure_crystal": 21}, "3 THz": {"by_the_defects": 7.0, "by_their_mass_alone": 0.057, "by_their_bonds_alone": 7.7, "in_the_pure_crystal": 58}, "4 THz": {"by_the_defects": 1.9, "by_their_mass_alone": 0.026, "by_their_bonds_alone": 2.0, "in_the_pure_crystal": 55}}}, "lowest_resonance": "none up to 5 THz, below which over 90% of the pure crystal's heat is carried", "the_guest's_neighbours": [{"to": "4 Ge", "distance_Å": 2.43, "stretching_constant_eV_per_Å2": 6.8}], "Ge's_neighbours_in_the_pure_crystal": [{"to": "4 Ge", "distance_Å": 2.46, "stretching_constant_eV_per_Å2": 6.8}], "principal_stiffnesses_against_moving_that_atom_alone_eV_per_Å2": {"Ga": [10.4, 10.4, 10.4], "Ge in the pure crystal": [11.7, 11.7, 11.7]}}, "HSE06": {"mean_conductivity_at_300_K_without_free_carriers_W_per_m_K": {"pure": 63.6, "1e17 per cm³": 63.6, "1e18 per cm³": 63.6, "1e19 per cm³": 63.1, "1e20 per cm³": 59.3, "1e21 per cm³": 43.7}, "defects_per_cm3_that_lower_it_by": {"a tenth": 1.6e+20, "half": "over 1e21"}, "with_1e20_defects_per_cm3": {"fall_at_300_K_percent": 6.8, "added_thermal_resistivity_at_300_K_m_K_per_kW": 1.1, "conductivity_at_300_K_with_part_of_the_scattering_W_per_m_K": {"the change of mass alone": 63.6, "the change of the bonds alone": 58.9}, "other_conductivities_W_per_m_K": {"at 200 K": {"pure": 99.6, "with_defects": 90.5}, "at 400 K": {"pure": 46.5, "with_defects": 44.0}, "at 600 K": {"pure": 29.7, "with_defects": 28.7}, "with boundaries that limit free paths to 20 nm, at 300 K": {"pure": 8.86, "with_defects": 8.53}, "with boundaries that limit free paths to 100 nm, at 300 K": {"pure": 20.7, "with_defects": 19.2}, "with boundaries that limit free paths to 1000 nm, at 300 K": {"pure": 39.8, "with_defects": 36.5}}, "below_which_half_of_the_heat_is_carried_by_relaxation_times_at_300_K": {"frequency_THz": {"pure": 1.7}, "free_path_nm": {"pure": 320}}, "mean_scattering_rates_of_phonons_at_300_K_per_ns": {"0.5 THz": {"by_the_defects": 0.0031, "by_their_mass_alone": 1.7e-05, "by_their_bonds_alone": 0.0031, "in_the_pure_crystal": 0.64}, "1 THz": {"by_the_defects": 0.053, "by_their_mass_alone": 0.0003, "by_their_bonds_alone": 0.053, "in_the_pure_crystal": 2.8}, "1.5 THz": {"by_the_defects": 0.36, "by_their_mass_alone": 0.0021, "by_their_bonds_alone": 0.37, "in_the_pure_crystal": 8.0}, "2 THz": {"by_the_defects": 5.0, "by_their_mass_alone": 0.017, "by_their_bonds_alone": 5.6, "in_the_pure_crystal": 18}, "3 THz": {"by_the_defects": 8.3, "by_their_mass_alone": 0.058, "by_their_bonds_alone": 9.2, "in_the_pure_crystal": 58}, "4 THz": {"by_the_defects": 3.4, "by_their_mass_alone": 0.034, "by_their_bonds_alone": 3.6, "in_the_pure_crystal": 53}}}, "lowest_resonance": "none up to 5 THz, below which over 90% of the pure crystal's heat is carried", "the_guest's_neighbours": [{"to": "4 Ge", "distance_Å": 2.43, "stretching_constant_eV_per_Å2": 7.0}], "Ge's_neighbours_in_the_pure_crystal": [{"to": "4 Ge", "distance_Å": 2.46, "stretching_constant_eV_per_Å2": 7.2}], "principal_stiffnesses_against_moving_that_atom_alone_eV_per_Å2": {"Ga": [10.5, 10.5, 10.5], "Ge in the pure crystal": [12.1, 12.1, 12.1]}}, "PBEsol": {"mean_conductivity_at_300_K_without_free_carriers_W_per_m_K": {"pure": 48.4, "1e17 per cm³": 48.4, "1e18 per cm³": 48.4, "1e19 per cm³": 48.1, "1e20 per cm³": 45.5, "1e21 per cm³": 34.4}, "defects_per_cm3_that_lower_it_by": {"a tenth": 1.9e+20, "half": "over 1e21"}, "with_1e20_defects_per_cm3": {"fall_at_300_K_percent": 6.1, "added_thermal_resistivity_at_300_K_m_K_per_kW": 1.3, "conductivity_at_300_K_with_part_of_the_scattering_W_per_m_K": {"the change of mass alone": 48.4, "the change of the bonds alone": 45.3}, "other_conductivities_W_per_m_K": {"at 200 K": {"pure": 77.1, "with_defects": 70.5}, "at 400 K": {"pure": 35.0, "with_defects": 33.4}, "at 600 K": {"pure": 21.8, "with_defects": 21.1}, "with boundaries that limit free paths to 20 nm, at 300 K": {"pure": 7.3, "with_defects": 7.04}, "with boundaries that limit free paths to 100 nm, at 300 K": {"pure": 16.0, "with_defects": 15.0}, "with boundaries that limit free paths to 1000 nm, at 300 K": {"pure": 30.3, "with_defects": 28.0}}, "below_which_half_of_the_heat_is_carried_by_relaxation_times_at_300_K": {"frequency_THz": {"pure": 1.4}, "free_path_nm": {"pure": 370}}, "mean_scattering_rates_of_phonons_at_300_K_per_ns": {"0.5 THz": {"by_the_defects": 0.0047, "by_their_mass_alone": 2.3e-05, "by_their_bonds_alone": 0.0046, "in_the_pure_crystal": 0.77}, "1 THz": {"by_the_defects": 0.084, "by_their_mass_alone": 0.00043, "by_their_bonds_alone": 0.084, "in_the_pure_crystal": 3.5}, "1.5 THz": {"by_the_defects": 0.85, "by_their_mass_alone": 0.0039, "by_their_bonds_alone": 0.91, "in_the_pure_crystal": 12}, "2 THz": {"by_the_defects": 9.7, "by_their_mass_alone": 0.032, "by_their_bonds_alone": 11, "in_the_pure_crystal": 34}, "3 THz": {"by_the_defects": 10, "by_their_mass_alone": 0.059, "by_their_bonds_alone": 11, "in_the_pure_crystal": 80}, "4 THz": {"by_the_defects": 0.42, "by_their_mass_alone": 0.014, "by_their_bonds_alone": 0.43, "in_the_pure_crystal": 99}}}, "lowest_resonance": "none up to 4.3 THz, below which over 90% of the pure crystal's heat is carried", "the_guest's_neighbours": [{"to": "4 Ge", "distance_Å": 2.43, "stretching_constant_eV_per_Å2": 6.7}], "Ge's_neighbours_in_the_pure_crystal": [{"to": "4 Ge", "distance_Å": 2.47, "stretching_constant_eV_per_Å2": 6.6}], "principal_stiffnesses_against_moving_that_atom_alone_eV_per_Å2": {"Ga": [9.7, 9.7, 9.7], "Ge in the pure crystal": [10.9, 10.9, 10.9]}}}, "agreement": "At 300 K, 1e20 of these defects per cm³ lower the mean conductivity by 5.8% in r²SCAN, 6.8% in HSE06 and 6.1% in PBEsol. So the methods roughly agree on the added resistivity, whose largest value is 1.26 times the smallest. Beside that of the Ge that it replaces, the guest's mean stiffness is 11% lower in r²SCAN, 13% lower in HSE06 and 11% lower in PBEsol. In every method the change of the bonds alone scatters more than that of mass. None of them has a resonance in the range that was searched.", "structure": {"host": {"cell_in_Å": {"r²SCAN": {"a": 5.68}, "HSE06": {"a": 5.675}, "PBEsol": {"a": 5.701}}, "sites_in_r²SCAN": [["Ge", "8a", 0.125, 0.125, 0.125]], "origin_choice": 2, "starting_structure": "a measured one from the Crystallography Open Database"}, "the_guest's_place_in_r²SCAN_as_fractions_of_the_cell": [0.126, 0.125, 0.125], "nearby_atoms_in_r²SCAN_in_Å_from_the_guest_with_x_along_a_and_y_in_the_plane_of_a_and_b": [["Ga", 0.0, 0.0, 0.0], ["Ge", 1.4, -1.4, 1.41], ["Ge", 1.4, 1.41, -1.4], ["Ge", -1.41, 1.4, 1.4], ["Ge", -1.41, -1.4, -1.4], ["Ge", -0.02, 2.84, 2.84], ["Ge", -0.03, -2.83, -2.83], ["Ge", -2.84, -2.84, -0.02], ["Ge", -2.84, 0.02, 2.84], ["Ge", 2.84, 2.84, -0.02], ["Ge", 2.83, 0.03, -2.83], ["Ge", 0.02, 2.84, -2.84], ["Ge", -2.84, -0.02, -2.84], ["Ge", -2.84, 2.84, 0.02], ["Ge", 0.02, -2.84, 2.84], ["Ge", 2.83, -2.83, 0.02], ["Ge", 2.84, -0.02, 2.84]]}, "notes": {"on all the methods": ["These values are for this defect alone, spread at random, with no clusters or precipitates. The higher concentrations may be far more than the crystal can dissolve.", "A charged defect comes with free carriers or with other defects that balance its charge, and their own scattering is left out, as is any heat that carriers conduct. For a shallow dopant, the free carriers can scatter more than the dopant does.", "Spin–orbit coupling is left out.", "In r²SCAN, the added resistivity at 1e20 per cm³ changes by 1.6% without the finest mesh of wavevectors, by relaxation times, and by 0.54% if the second neighbours' own force constants come from the strain alone.", "The pure crystal's band gap closes, or nearly so, at Γ in PBEsol. The supercells' k-points avoid Γ, and have a gap.", "The pure crystal's own force constants and scattering rates were calculated once beforehand, in 178 core-hours, which the runs below leave out.", "VASP prints its BRMIX warning once in a charged cell's first, rough run, since that starts from neutral atoms' density. That one is harmless."]}, "run_times": ["r²SCAN relaxation in VASP, 2 runs (64 to 216 atoms): 507 to 1,668 s each on 32 vCPUs (Intel Xeon).", "r²SCAN relaxation in VASP (64 atoms): 305 s on 16 vCPUs (AMD EPYC).", "r²SCAN force constants in VASP (64 atoms): 786 s on 16 vCPUs (AMD EPYC).", "the change in the force constants, and the supercell's stability, 4 runs: 1 to 2 s each on 4 vCPUs (AMD EPYC, Intel Xeon).", "r²SCAN force constants in VASP, 2 runs (216 atoms): 1,410 to 1,965 s each on 32 vCPUs (AMD EPYC).", "the T-matrix, and the Boltzmann equation in phono3py, 3 runs: 273 to 341 s each on 16 vCPUs (AMD EPYC, Intel Xeon).", "the scattering's phase shifts, for any resonances, 3 runs: 92 to 99 s each on 16 vCPUs (AMD EPYC).", "HSE06 relaxation in VASP (64 atoms): 320 s on 16 vCPUs (AMD EPYC).", "HSE06 force constants in VASP (64 atoms): 1,567 s on 16 vCPUs (AMD EPYC).", "PBEsol relaxation in VASP (64 atoms): 41 s on 16 vCPUs (Intel Xeon).", "PBEsol force constants in VASP (64 atoms): 222 s on 16 vCPUs (AMD EPYC)."]}